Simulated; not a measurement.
{"formula": "AgRhF5", "space_group": "C2/c", "property": "vacancy", "of": {"defect": "F vacancy", "charge": 0}, "method": {"name": "r²SCAN supercell, relaxed in a fixed cell", "program": "dft", "known_error": "In 25 pure metals the vacancy's energy was 0.3 eV from the measured one on average and up to 1.1 eV off, and five vacancies other than O's in compounds with a gap were 0.2 to 1.1 eV too low; no alloy or metallic compound was checked, and of magnetic compounds only two oxides, whose O vacancies were 0.3 and 0.9 eV too high."}, "notes": ["Only the neutral defect was calculated, though in a crystal with a gap a charged one may cost less.", "An element's sites are numbered in the order in which the structure lists them.", "The remaining notes are on the crystal's structure and ground state.", "r²SCAN can choose the wrong magnetic order, or give one to a crystal that really has none."], "caution": "The crystal's structure or ground state is in some doubt; see the notes after the results.", "values": {"formation_energy_with_its_atom_put_in_its_element_eV": null, "element_as": null, "change_of_net_moment_muB": null}, "structure": {"cell": {"a": 8.674, "b": 6.708, "c": 7.483, "beta": 112.02}, "sites": [["Ag", "4e", 0, 0.4733, 0.25], ["Rh", "4a", 0, 0, 0], ["F", "4e", 0, 0.0986, 0.25], ["F", "8f", 0.0654, 0.2689, 0.979], ["F", "8f", 0.2249, 0.0834, 0.6255]], "relaxed_in": "r²SCAN", "starting_structure": "a calculated one from the Alexandria database"}, "ground_state": {"method": "r²SCAN", "program": "dft", "energy_above_hull_meV_per_atom": 15, "magnetic_order": "ferromagnetic", "kind_of_order_is_decided_in_this_method": false}, "notes_on_the_results": {"notes": ["Its energy isn't settled. Of the 33 atoms over 5.1 Å away, it moves 14 by more than the 0.5 Å that is allowed. The largest such move is F's 0.90 Å, so the supercell may be too small for it, or the crystal unstable. The crystal itself has a lower form, into which the defect lets it relax. With the atom put back, the supercell of 70 atoms relaxes to 5 meV per atom under the crystal, or 0.36 eV in all. There F has moved furthest, by 1.02 Å, and to within 0.1 Å the space group is P-1. In a supercell of 70 atoms that repeats every 10.0 Å, the calculation gave 2.90 eV for the vacancy on F3, against F₂ molecules. The vacancy is set against the supercell relaxed without it, which lies 0.36 eV under the undistorted crystal. The cell's net moment changed by −1.00 μB. A lone vacancy's energy in this crystal may be very different, so nothing here counts as a value. A learned potential (PET-OMat) gave DFT its first guess.", "The remaining notes are on the crystal's structure and ground state.", "Another structure of this formula, one built by analogy with a form of AgCoF₅, in space group C2/c too but with its atoms arranged differently, lies 8 meV per atom below the crystal.", "The magnetic order is undecided, since the lowest states are too close to rank with confidence.", "The gap depends on the order: in r²SCAN and on the same k-points, another state, with opposed spins and no net moment, has a gap that is 0.17 eV wider.", "Without a U, the gap in r²SCAN of a compound with moments on an open d shell can be several times too narrow.", "The ground state leaves out spin–orbit coupling, which is strong on Rh, and can change or remove the moments, and with them the order and any gap."]}, "run_times": {"this_property": ["The learned potential PET-OMat, relaxations of a supercell with a vacancy (69 atoms, 3 defect positions): 3.0 min on 16 vCPUs (Intel Xeon).", "r²SCAN relaxation in a fixed cell, 8 runs (18 k-points, spin-polarised): from 3.3 min (69 atoms, 10 steps) to 8.9 min (69 atoms, 13 steps) on 16 vCPUs, summing to 39 min.", "r²SCAN single point, 20 runs (spin-polarised): from 45 s (14 atoms, 240 k-points) to 4.4 min (69 atoms, 48 k-points) on 16 vCPUs, summing to 42 min.", "r²SCAN single point (14 atoms, 90 k-points, spin-polarised): 37 s on 4 vCPUs (Intel Xeon).", "Together these used 23 vCPU-hours.", "Its runs, timed or not, include those on the perfect crystal, but not any shared ones behind its element's energy."]}}